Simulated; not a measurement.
{"formula": "ScZr8", "space_group": "I4/mmm", "property": "orbital make-up of the electronic states", "method": {"name": "r²SCAN, with Löwdin's projections of the states", "program": "our DFT code", "known_error": "In our tests on 61 crystals, our DFT code and VASP agreed within 0.05 eV on a centre and 1 point on a share nine times in ten, but another choice of orbitals often changes a share by 10 to 60% of itself, and typically moves a centre by 0.1 eV, or by 0.3 for an early metal's d and 0.7 for a metal's p."}, "notes": ["Our DFT code projects the states on free atoms' orbitals, made orthogonal by Löwdin's method, and our own script averages over energy, so counts and shares are approximate.", "A shell's centre is the mean energy of the middle 80% of its filled states, over all its element's atoms, and its marks are the means around their 10% and 90% points. Its count includes its share of the bonds, so a formally empty shell has one too.", "Energies are from the Fermi level, and states are counted down to −17 eV. A shell may have gaps between its marks, so its centre is a mean and needn't be a level. Weight in a distant band can pull a mark far out, and the centre too.", "Densities of states are of both spins, and are converged to about 5%, except beside narrow peaks and in dips. Those at the Fermi level are averaged over about 0.1 eV, so beside a steep edge they take in its tail.", "The rest of the states lies in shells that aren't named, such as most elements' outer s, or in no orbital, as between the atoms. Most metals' empty p shells aren't projected on, so their neighbours' counts and shares take in part of that weight.", "The d shell of Sc is wide enough to take in part of the neighbours' states, so its weight in the filled states and at the Fermi level can be too high."], "structure": {"cell": {"a": 9.659, "c": 4.51}, "sites": [["Sc", "2a", 0, 0, 0], ["Zr", "8h", 0.3331, 0.3331, 0], ["Zr", "8i", 0.3341, 0, 0]], "relaxed_in": "r²SCAN", "starting_structure": "a calculated one from the Alexandria database"}, "values": {"filled_shells": {"Sc 3d": {"electrons_per_atom": 1.7, "centre_eV": -1.17, "lower_mark_eV": -2.5, "upper_mark_eV": -0.2}, "Zr 4d": {"electrons_per_atom": 3.1, "centre_eV": -1.36, "lower_mark_eV": -2.6, "upper_mark_eV": -0.2}}, "states_at_the_fermi_level_per_eV_per_atom": 1.49, "mean_states_per_eV_per_atom_in_ranges_from_the_fermi_level": {"−1.5 to 0 eV": 1.21, "−0.3 to 0 eV": 1.43, "0 to 0.3 eV": 1.4, "0 to 1.5 eV": 1.34}, "shares_at_the_fermi_level_percent": {"Zr 4d": 77, "Sc 3d": 8, "the rest": 15}, "states_at_the_fermi_level_per_eV_per_atom_of_its_element": {"Sc 3d": 1.04, "Zr 4d": 1.3}}, "ground_state": {"method": "r²SCAN", "program": "our DFT code", "energy_above_hull_meV_per_atom": 88, "magnetic_order": "none"}, "notes_on_the_results": {"notes": ["Within 1.5 eV of the Fermi level the density of states, per eV and atom and averaged over about 0.1 eV, is highest (1.53) at +0.55 eV. Within 1.5 eV of the Fermi level it is lowest (0.93) at −1.25 eV.", "The remaining notes are on the crystal's structure and ground state.", "The crystal lies 88 meV per atom above another structure of this formula, one built by analogy with a form of ScZr₂Zn₆, in space group P6/mmm."]}, "run_times": {"this_property": ["Our DFT code, r²SCAN single point with density of states (9 atoms, 9×9×9 k-mesh, 16×16×16 k-mesh for the density of states): 18 s on 16 vCPUs (AMD EPYC)."]}}